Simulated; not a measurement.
{"formula": "Ba6La2Al4O15", "space_group": "P2/c", "property": "relaxed structure and formation energy", "method": {"name": "r²SCAN", "program": "dft", "known_error": "On oxides and halides in our tests, it missed measured formation enthalpies by 0.07 eV per atom and volumes by 1% on average. Its competing phases and elements may have used any of our builds. Put on one zero, their energies agreed within 0.13 meV per atom in nine of ten, but about one magnetic run in fifty ended in another state."}, "notes": ["A learned potential took the relaxation's first steps, and DFT finished it. No distortion of lower symmetry was looked for, except any that an order of spins or orbitals brings, so the crystal may be unstable against one.", "The hull is built from a list of measured and predicted phases of these elements, in the same method. Most of those were relaxed by a learned potential and then loosely by DFT, which in a few left the potential's cell as it was.", "A label such as Ba1 counts that element's sites, in the structure's order.", "The formation energy is relative to bcc Ba, double hcp La, fcc Al and O₂ molecules.", "Our list of phases has no other structure of this formula, so none was compared.", "The gap in r²SCAN is typically 20 to 30% too narrow, by our tests."], "structure": {"cell": {"a": 8.005, "b": 5.995, "c": 18.671, "beta": 91.23}, "sites": [["Ba", "2e", 0, 0.2168, 0.25], ["Ba", "2f", 0.5, 0.1665, 0.25], ["Ba", "4g", 0.0338, 0.2536, 0.5929], ["Ba", "4g", 0.494, 0.2596, 0.5847], ["La", "4g", 0.246, 0.2472, 0.4104], ["Al", "4g", 0.2192, 0.2806, 0.765], ["Al", "4g", 0.2478, 0.2454, 0.0598], ["O", "2e", 0, 0.7071, 0.25], ["O", "4g", 0.0635, 0.266, 0.1109], ["O", "4g", 0.2354, 0.4717, 0.9976], ["O", "4g", 0.2379, 0.0071, 0.5102], ["O", "4g", 0.2481, 0.0773, 0.834], ["O", "4g", 0.2702, 0.4561, 0.3005], ["O", "4g", 0.303, 0.1833, 0.6859], ["O", "4g", 0.4536, 0.2599, 0.0968]], "relaxed_in": "r²SCAN", "before_relaxation": {"source": "a guess, made by putting other elements into another crystal's structure, and relaxing or resizing it with learned potentials", "space_group": "P2/c", "cell": {"a": 8.023, "b": 6.001, "c": 18.673, "beta": 91.3}, "sites": [["Ba", "2e", 0, 0.2192, 0.25], ["Ba", "2f", 0.5, 0.1686, 0.25], ["Ba", "4g", 0.0341, 0.2525, 0.5928], ["Ba", "4g", 0.4952, 0.2611, 0.5855], ["La", "4g", 0.2473, 0.2471, 0.4105], ["Al", "4g", 0.219, 0.2793, 0.7646], ["Al", "4g", 0.2484, 0.2449, 0.0601], ["O", "2e", 0, 0.7079, 0.25], ["O", "4g", 0.0628, 0.2627, 0.1104], ["O", "4g", 0.2378, 0.4716, 0.998], ["O", "4g", 0.24, 0.0072, 0.5101], ["O", "4g", 0.2478, 0.073, 0.8326], ["O", "4g", 0.2698, 0.4597, 0.3019], ["O", "4g", 0.3032, 0.1886, 0.6849], ["O", "4g", 0.4525, 0.259, 0.0987]]}}, "values": {"formation_energy_eV_per_atom": -3.268, "energy_above_hull_meV_per_atom": 0, "cohesive_energy_eV_per_atom": 6.12, "band_gap_eV": 4.75, "gap_is_direct": true, "least_direct_gap_eV": 4.75, "density_g_per_cm3": 5.37, "volume_Å3_per_atom": 16.59, "magnetic_order": "none", "dimensions_of_bonding": 3, "is_polar": false, "nearest_neighbours_Å": {"Al–O": 1.74, "La–O": 2.35, "Ba–O": 2.5}, "neighbours": {"Ba1 and Ba2": "8 O at 2.67 to 3.06 Å [more O from 3.63 Å]", "Ba3 and Ba4": "9 O at 2.50 to 3.30 Å [more O from 3.42 Å]", "La": "6 O at 2.35 to 2.50 Å [LaO₆ octahedron, angles 81 to 103°]", "Al1 and Al2": "4 O at 1.74 to 1.79 Å [AlO₄ tetrahedron, angles 104 to 124°]", "O1": "2 Al at 1.77 Å (175° apart) and 4 Ba (1 at 2.94, 2 at 2.96 and 1 at 3.06 Å)", "O2 and O8": "1 Al at 1.77 to 1.78 Å, 1 La at 2.41 to 2.50 Å and 3 Ba at 2.67 to 3.14 Å", "O3 and O5": "1 Al at 1.78 to 1.79 Å, 1 La at 2.35 to 2.41 Å and 4 Ba at 2.76 to 3.06 Å", "O4": "1 Al at 1.77 Å, 1 La at 2.36 Å and 4 Ba (2 at 2.71 to 2.88 and 2 at 3.24 to 3.27 Å)", "O6": "1 Al at 1.76 Å, 1 La at 2.42 Å and 3 Ba (1 at 2.71, 1 at 2.75 and 1 at 3.30 Å)", "O7": "1 Al at 1.74 Å and 3 Ba (1 at 2.50, 1 at 2.77 and 1 at 2.87 Å)"}, "shortest_distances_of_other_pairs_Å": {"Ba–Al": 3.38, "Al–Al": 3.54, "Ba–La": 3.55, "Ba–Ba": 3.69, "La–Al": 3.92}, "lowest_mixture_of_other_formulas": [{"formula": "BaLaAlO4", "space_group": "P2_12_12_1", "share_of_atoms": 0.518, "formation_energy_eV_per_atom": -3.413, "structure_is_from": "the Materials Project"}, {"formula": "Ba4Al2O7", "space_group": "Cmce", "share_of_atoms": 0.481, "formation_energy_eV_per_atom": -3.105, "structure_is_from": "the Materials Project"}], "energy_above_that_mixture_meV_per_atom": -3}, "notes_on_the_results": {"notes": ["Through its 8 to 9 O, each Ba shares faces with 2 to 3 Ba and 1 to 2 La, edges with 3 to 4 Ba, 0 to 2 La and 2 to 5 Al, and corners with 4 to 9 Ba and 0 to 4 Al. Through its 6 O, La shares faces with 5 Ba, edges with 3 Ba, and corners with 6 Al. Through its 4 O, Al1 shares edges with 6 Ba, and corners with 2 Ba, 2 La and 1 Al (Al–O–Al 175°). Through its 4 O, Al2 shares edges with 6 Ba, and corners with 2 Ba and 4 La.", "The relaxed crystal is itself among the listed phases, one built by analogy with a form of Ba₆Sm₂Al₄O₁₅.", "No moments survive from a start with parallel spins.", "The band gap is direct, at Γ."]}, "run_times": {"relaxation_and_ground_state": ["The learned potential PET-MAD, first guess at the structure, which DFT may not use (54 atoms): 12 s on 4 vCPUs (Intel Xeon).", "r²SCAN single point, 2 runs (54 atoms): 19 s (12 k-points, spin-polarised) and 20 s (50 k-points) on 16 vCPUs (AMD EPYC).", "r²SCAN relaxation (54 atoms, 12 k-points, 6 steps): 22 s on 16 vCPUs (AMD EPYC).", "r²SCAN single point with band energies, 2 runs (54 atoms, 12 k-points): 13 s (bands at 5 k-points) and 46 s (bands at 57 k-points) on 16 vCPUs (AMD EPYC).", "Together these used 33 vCPU-minutes."]}}